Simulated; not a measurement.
{"formula": "IrSn4", "space_group": "P3_121", "property": "surface energy and work function", "of": {"face": "(0 0 0 1)", "terminations": ["Sn, with Ir at 0.56 Å beneath it as cut", "2 Sn, with Sn at 0.87 Å beneath it as cut"]}, "method": {"name": "r²SCAN on a slab", "program": "dft", "known_error": "In our r²SCAN tests, work functions were 0.2 eV too low on average and up to 0.7 (37 faces of 16 crystals), and five elements' mean surface energies within 21% of measurement; compounds' are untested."}, "notes": ["The surface stress is rough: in our test on one face of a metal, it went from 0.8 to 1.9 N/m with the mesh and the thickness.", "The cut breaks 17.2 Sn–Sn (2.98 to 3.37 Å) and 9.9 Ir–Sn (2.73 to 2.86 Å) bonds per nm², for the two new faces together.", "The slab's two sides differ, so its energy and stress are their means, and any pair of numbers is in the order of the terminations.", "The slab is bare and stoichiometric. A learned potential (PET-OMat) chose its cut and starting positions, from which r²SCAN relaxed it, with its middle held. A reconstruction may have been missed, and no other thickness was tried.", "The values leave out spin–orbit coupling.", "The remaining notes are on the crystal's structure and ground state.", "r²SCAN puts grey tin, the reference for Sn, about 0.1 eV per atom too far below white tin, the metal (against the real difference in Mehl et al., arXiv:2010.07168). So a metal's formation energy can be about 0.1 eV too high for each Sn atom, as our fit to measured intermetallics also finds, with a wide scatter. That changes its energy above the hull only where elemental Sn is a competing phase."], "values": {"mean_surface_energy_J_per_m2": 0.98, "work_function_eV": [4.5, 4.51], "mean_tensile_surface_stress_averaged_over_directions_N_per_m": 0.7, "outer_atoms_move_out_from_slab_middle_A": [{"Sn": 0.04}, {"Sn": 0.1}]}, "structure": {"cell": {"a": 6.848, "c": 8.618}, "sites": [["Ir", "3a", 0.3117, 0, "1/3"], ["Sn", "3b", 0.0842, 0, "5/6"], ["Sn", "3b", 0.629, 0, "5/6"], ["Sn", "6c", 0.234, 0.4951, 0.9345]], "relaxed_in": "r²SCAN", "starting_structure": "a calculated one from the Materials Cloud three-dimensional crystals database, as copied in the data set Massive Atomic Diversity", "slab": {"atoms": 30, "thickness_A": 17.2, "surface_cell": {"a": 6.85, "b": 6.85, "gamma": 120.0}}}, "ground_state": {"method": "r²SCAN", "program": "dft", "energy_above_hull_meV_per_atom": 13, "magnetic_order": "none"}, "notes_on_the_results": {"notes": ["Another cut of this face gives 0.94 J/m²."]}, "run_times": {"this_property": ["The learned potential PET-OMat, first guess at the structure, which DFT may not use (15 atoms): 7 s on 4 vCPUs (AMD EPYC).", "The learned potential PET-OMat, screening and relaxations of candidate slabs, 3 runs (at most 112 atoms): from 63 s (1 face) to 4.3 min (12 faces) on 16 vCPUs, summing to 6.5 min.", "r²SCAN relaxation in a fixed cell, 7 runs (cell with vacuum): from 7.5 min (30 atoms, 36 k-points, 8 steps) to 56 min (60 atoms, 24 k-points, 9 steps) on 16 vCPUs, summing to 3.1 h.", "r²SCAN single point, 11 runs: from 18 s (15 atoms, 8×8×8 k-mesh) to 9.1 min (60 atoms, 40 k-points, cell with vacuum) on 16 vCPUs, summing to 41 min.", "Together these used 62 vCPU-hours.", "These runs were for 7 cuts of its faces together."]}}